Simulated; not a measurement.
{"formula": "Ag2PbThBr8", "space_group": "P-1", "property": "electric field gradients and quadrupole couplings", "method": {"name": "r²SCAN+rVV10", "program": "dft", "known_error": "In our tests on 74 crystals, 83 quadrupole couplings of various elements lay typically 10% from the measured ones, and within 25% four times in five, though small ones can be far off."}, "notes": ["The gradients are for atoms at rest. Vzz is the tensor's principal value of largest size. A coupling is the size of eQVzz/h, for the isotope's tabulated quadrupole moment Q (Stone, IAEA, INDC(NDS)-0833, 2021). A site's number counts its element's sites in the structure's order.", "Spin–orbit coupling is left out, which can move the gradients at and beside Pb and Th. In our tests it moved some heavy elements' by next to nothing, and Bi's in Bi₂Se₃ by over half.", "We haven't compared a gradient at Pb and Th with measurement, so the known error doesn't cover it.", "The remaining notes are on the crystal's structure and ground state.", "r²SCAN+rVV10 puts Cu's and Ag's filled d levels too high, so such a compound's gap is typically 1 to 2 eV too narrow, and can close.", "With spin–orbit coupling a gap in r²SCAN+rVV10 is usually too narrow, so it needn't be nearer the real one than the gap without."], "caution": "Some of these results are doubtful; see the notes after them.", "structure": {"cell": {"a": 6.839, "b": 6.868, "c": 8.882, "alpha": 71.47, "beta": 90.04, "gamma": 79.42}, "sites": [["Ag", "2i", 0.5125, 0.2996, 0.186], ["Pb", "1a", 0, 0, 0], ["Th", "1b", 0, 0, 0.5], ["Br", "2i", 0.0899, 0.275, 0.1974], ["Br", "2i", 0.1293, 0.2383, 0.6763], ["Br", "2i", 0.385, 0.7563, 0.5193], ["Br", "2i", 0.4092, 0.743, 0.088]], "relaxed_in": "r²SCAN+rVV10", "starting_structure": "a calculated one from the Alexandria database"}, "values": {"sites": {"Ag": {"Vzz_1e21_V_per_m2": -9.53, "asymmetry": 0.45}, "Pb": {"Vzz_1e21_V_per_m2": -19.4, "asymmetry": 0.61}, "Th": {"Vzz_1e21_V_per_m2": 15.8, "asymmetry": 0.78, "isotope": "229Th", "quadrupole_coupling_size_MHz": 1188, "highest_NQR_line_MHz": 326}, "Br1": {"Vzz_1e21_V_per_m2": -8.47, "asymmetry": 0.29, "Vzz_axis": "at 70° to its shortest bond (to Th)", "isotope": "79Br", "quadrupole_coupling_size_MHz": 63.3, "highest_NQR_line_MHz": 32.1}, "Br2": {"Vzz_1e21_V_per_m2": -11.2, "asymmetry": 0.74, "Vzz_axis": "at 85° to its shortest bond (to Th)", "isotope": "79Br", "quadrupole_coupling_size_MHz": 83.3, "highest_NQR_line_MHz": 45.3}, "Br3": {"Vzz_1e21_V_per_m2": 13.6, "asymmetry": 0.83, "Vzz_axis": "towards a neighbouring Ag", "isotope": "79Br", "quadrupole_coupling_size_MHz": 102, "highest_NQR_line_MHz": 56.3}, "Br4": {"Vzz_1e21_V_per_m2": -14.2, "asymmetry": 0.51, "Vzz_axis": "at 90° to its shortest bond (to Ag)", "isotope": "79Br", "quadrupole_coupling_size_MHz": 106, "highest_NQR_line_MHz": 55.3}}}, "ground_state": {"method": "r²SCAN+rVV10", "program": "dft", "energy_above_hull_meV_per_atom": 60, "magnetic_order": "none"}, "notes_on_the_results": {"notes": ["By Löwdin's projections, Br2's p orbital along the axis of Vzz holds 1.86 electrons, and the two across it 1.73 each on average; Br3's p orbital along the axis of Vzz holds 1.74 electrons, and the two across it 1.80 each on average; Br4's p orbital along the axis of Vzz holds 1.91 electrons, and the two across it 1.79 each on average. These counts move charge from anions to cations, so they compare only between sites with like neighbours, and to about 0.03 electron. In our tests an imbalance of under 0.2 electron followed the gradient poorly.", "Where the asymmetry is near 1, Vzz's sign and axis say little."]}, "run_times": {"this_property": ["r²SCAN+rVV10 single point with electric field gradients (12 atoms, 120 k-points): 23 s on 16 vCPUs (Intel Xeon).", "r²SCAN+rVV10 single point (12 atoms, 120 k-points): 26 s on 16 vCPUs (Intel Xeon).", "Together these used 13 vCPU-minutes."]}}